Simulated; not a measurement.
{"material": "amorphous La₀.₆Ga₀.₄O₁.₅ on GaN", "family": "amorphous insulators on GaN and silicon carbide", "design": {"channel": "GaN", "host": "La", "guest": "Ga", "share": 0.4, "nitrogen": 0}, "what": "one cell of amorphous La₀.₆Ga₀.₄O₁.₅", "formula": "Ga16La24O60", "method": "Quenched from the melt with the learned potential PET-MAD, which also gave the vibrations, and relaxed with its cell in r²SCAN (our DFT code). The gap with vibrations is from one snapshot, so its difference from the gap at rest is noisy. A gap is at Γ. It passes over one filled level for every 20 anions, and up to as many empty ones that are spread over fewer than ten atoms. The optical permittivity is from r²SCAN in VASP.", "check_against_measurements": {"summary": "Barriers for holes were compared with 18 photoemission values from three groups, mostly of simple oxides on GaN. A change of insulator within one group's values was 0.63 eV off, against 1.03 eV for predicting no change, but among the metal oxides alone it was hardly better than predicting no change. Barriers for electrons failed the same check (1.6 eV off, no better than no change), and oxynitrides, the interface's own dipole and the other properties are unchecked.", "properties": {"barrier for holes": {"bar": "missed, with an error in a change of 0.63 eV, where 0.5 was allowed and predicting no change gives 1.03", "least_change_taken_as_resolved": "0.65 eV"}}, "failed": {"barrier for electrons": "an error in a change of 1.63 eV, against a bar of 0.50 and 1.60 for predicting no change"}}, "known_limit": "Against 12 measured cases on GaN and SiC, ten of this method's conduction edges were within about 0.8 eV, as often high as low. MgO's was about 3 eV too low, and that of an oxide of Al and Ti 1.5 eV too high. So a change in the barrier for electrons between insulators was no better than predicting none.", "caveats": ["By our own rule, a cell is partly crystallised if its cations' strongest Bragg peak is over half a perfect crystal's. Glassy ones have 0.15 to 0.4 of it, and some lie between.", "The hybrid's gaps of these glasses can miss those of real films by about 2 eV either way. Silica's is 9.9 eV against a measured 8.9 (Afanas'ev and Stesmans, 2000), and MgO's barriers on GaN are 2.3 eV for holes and 0.1 for electrons, against a measured 1.2 and 2.8 (Supardan and colleagues, 2019)."], "quench_ps": 14.1, "partly_crystallised": false, "density_g_cm3": 5.61, "optical_permittivity_zz": 3.801, "gap_ev": {"r2scan": 3.553, "hse06": 4.572, "dielectric_dependent_pbe0": 5.428, "dielectric_dependent_pbe0_with_vibrations": 5.007}, "cations": {"Ga": {"anions_around": 4.188, "median_bond_angstrom": 1.864}, "La": {"anions_around": 6.625, "median_bond_angstrom": 2.477}}, "largest_force_left_ev_angstrom": 0.035, "structure_from_learned_potential": {"lattice_angstrom": [[11.684, 0.0, 0.0], [0.0, 11.684, 0.0], [0.0, 0.0, 11.684]], "sites_fractional": [["Ga", 0.795, 0.0456, 0.0173], ["O", 0.0899, 0.4592, 0.4183], ["O", 0.9669, 0.7049, 0.8295], ["La", 0.7365, 0.866, 0.7241], ["Ga", 0.3372, 0.2331, 0.3483], ["La", 0.6739, 0.6082, 0.5216], ["La", 0.1267, 0.9114, 0.3928], ["La", 0.5734, 0.1185, 0.1879], ["O", 0.6764, 0.2953, 0.692], ["O", 0.0285, 0.6961, 0.4103], ["O", 0.2152, 0.2685, 0.2479], ["La", 0.2734, 0.0603, 0.6218], ["O", 0.3078, 0.3522, 0.4513], ["La", 0.8288, 0.3516, 0.1007], ["O", 0.0601, 0.9929, 0.5796], ["La", 0.6376, 0.8696, 0.3577], ["La", 0.0625, 0.5286, 0.9187], ["O", 0.6928, 0.2914, 0.2413], ["Ga", 0.2468, 0.4896, 0.4063], ["La", 0.5898, 0.8494, 0.0209], ["O", 0.0075, 0.4759, 0.0943], ["O", 0.6486, 0.7984, 0.5629], ["La", 0.4279, 0.7763, 0.601], ["O", 0.5173, 0.0394, 0.9999], ["La", 0.1037, 0.2452, 0.4493], ["Ga", 0.7742, 0.6703, 0.2043], ["O", 0.3413, 0.0343, 0.8278], ["O", 0.0805, 0.596, 0.6427], ["La", 0.9733, 0.8287, 0.9849], ["Ga", 0.3644, 0.0768, 0.9789], ["Ga", 0.237, 0.5791, 0.6536], ["O", 0.2728, 0.7023, 0.7474], ["La", 0.3478, 0.6542, 0.93], ["O", 0.2889, 0.448, 0.7108], ["Ga", 0.6079, 0.5338, 0.0376], ["Ga", 0.484, 0.982, 0.7772], ["O", 0.1591, 0.224, 0.6378], ["Ga", 0.9304, 0.0729, 0.6119], ["O", 0.3977, 0.7756, 0.0727], ["O", 0.6376, 0.4411, 0.908], ["Ga", 0.6218, 0.5687, 0.8071], ["O", 0.43, 0.2401, 0.7125], ["O", 0.2556, 0.4716, 0.9508], ["O", 0.9107, 0.7217, 0.1488], ["O", 0.2846, 0.1111, 0.4288], ["La", 0.4528, 0.3964, 0.5947], ["La", 0.6144, 0.1234, 0.5717], ["O", 0.5216, 0.8336, 0.8067], ["O", 0.5702, 0.6523, 0.9354], ["O", 0.914, 0.2029, 0.5131], ["O", 0.2736, 0.0175, 0.0931], ["O", 0.5571, 0.2815, 0.4696], ["La", 0.0924, 0.8143, 0.6889], ["O", 0.4972, 0.7407, 0.4183], ["O", 0.4615, 0.9815, 0.6151], ["La", 0.4411, 0.6528, 0.2614], ["Ga", 0.5825, 0.3555, 0.3334], ["O", 0.9153, 0.4703, 0.7985], ["O", 0.2698, 0.5349, 0.2579], ["O", 0.7378, 0.1914, 0.996], ["O", 0.7761, 0.9058, 0.9359], ["O", 0.4822, 0.935, 0.2275], ["O", 0.7888, 0.01, 0.5963], ["O", 0.9548, 0.0426, 0.0142], ["O", 0.899, 0.9105, 0.3793], ["O", 0.621, 0.0588, 0.7726], ["La", 0.5847, 0.2343, 0.8632], ["O", 0.6341, 0.7419, 0.1876], ["Ga", 0.3397, 0.8927, 0.1681], ["Ga", 0.0119, 0.5655, 0.5024], ["O", 0.0605, 0.0797, 0.3224], ["Ga", 0.8917, 0.774, 0.4481], ["O", 0.4688, 0.517, 0.1047], ["Ga", 0.0222, 0.0886, 0.8703], ["O", 0.8731, 0.5207, 0.5651], ["O", 0.5285, 0.5698, 0.6791], ["O", 0.3811, 0.2363, 0.979], ["La", 0.0858, 0.6273, 0.2047], ["O", 0.9325, 0.2296, 0.1996], ["O", 0.7388, 0.0055, 0.1608], ["La", 0.8499, 0.1001, 0.3291], ["O", 0.0693, 0.9422, 0.8355], ["O", 0.7794, 0.69, 0.3669], ["O", 0.4548, 0.2788, 0.2545], ["O", 0.9265, 0.1424, 0.7579], ["La", 0.1004, 0.1472, 0.1364], ["O", 0.7402, 0.642, 0.7369], ["O", 0.6496, 0.0645, 0.3762], ["Ga", 0.8954, 0.611, 0.7153], ["O", 0.5601, 0.5051, 0.3756], ["O", 0.1339, 0.69, 0.0196], ["La", 0.862, 0.3258, 0.6802], ["O", 0.1143, 0.2007, 0.9306], ["O", 0.3066, 0.5914, 0.5113], ["O", 0.2471, 0.8657, 0.5583], ["La", 0.3247, 0.3814, 0.114], ["O", 0.2357, 0.813, 0.2552], ["O", 0.8986, 0.7575, 0.607], ["La", 0.2556, 0.2875, 0.811], ["O", 0.7348, 0.5341, 0.1302]]}, "structure_after_r2scan": {"lattice_angstrom": [[11.633, -0.028, -0.113], [-0.028, 11.861, -0.108], [-0.113, -0.108, 11.605]], "sites_fractional": [["Ga", 0.7927, 0.0509, 0.0152], ["O", 0.0904, 0.462, 0.4134], ["O", 0.9648, 0.7059, 0.8305], ["La", 0.7432, 0.8659, 0.7225], ["Ga", 0.3578, 0.2396, 0.3616], ["La", 0.6776, 0.6089, 0.5223], ["La", 0.1301, 0.9114, 0.393], ["La", 0.5665, 0.1078, 0.2], ["O", 0.6661, 0.2962, 0.6731], ["O", 0.0323, 0.695, 0.4127], ["O", 0.2281, 0.2677, 0.2515], ["La", 0.2765, 0.0663, 0.6203], ["O", 0.3109, 0.3637, 0.4537], ["La", 0.8258, 0.3464, 0.1226], ["O", 0.0647, 0.9936, 0.5814], ["La", 0.6414, 0.8608, 0.3586], ["La", 0.0473, 0.529, 0.9276], ["O", 0.7047, 0.27, 0.2683], ["Ga", 0.2485, 0.4957, 0.4064], ["La", 0.5892, 0.8515, 0.0129], ["O", 0.9948, 0.4749, 0.1043], ["O", 0.647, 0.8065, 0.5588], ["La", 0.4295, 0.7746, 0.5967], ["O", 0.5152, 0.042, 0.0056], ["La", 0.1104, 0.2493, 0.4403], ["Ga", 0.7684, 0.6669, 0.1984], ["O", 0.3441, 0.0285, 0.826], ["O", 0.0819, 0.5944, 0.6472], ["La", 0.9721, 0.8302, 0.9862], ["Ga", 0.3638, 0.0841, 0.9747], ["Ga", 0.2408, 0.5801, 0.6563], ["O", 0.275, 0.7063, 0.749], ["La", 0.338, 0.6458, 0.9303], ["O", 0.3063, 0.4587, 0.7172], ["Ga", 0.5987, 0.537, 0.0341], ["Ga", 0.488, 0.9819, 0.776], ["O", 0.1619, 0.2304, 0.6334], ["Ga", 0.9382, 0.0777, 0.6139], ["O", 0.3901, 0.7877, 0.058], ["O", 0.6217, 0.4453, 0.9001], ["Ga", 0.6187, 0.5756, 0.8031], ["O", 0.4253, 0.238, 0.7169], ["O", 0.2394, 0.4666, 0.9519], ["O", 0.9031, 0.7176, 0.1403], ["O", 0.2822, 0.1205, 0.4306], ["La", 0.4633, 0.3913, 0.5993], ["La", 0.6159, 0.1132, 0.5721], ["O", 0.5358, 0.8383, 0.8014], ["O", 0.5695, 0.6562, 0.9336], ["O", 0.9189, 0.2002, 0.51], ["O", 0.2742, 0.026, 0.0903], ["O", 0.5065, 0.2366, 0.4504], ["La", 0.0966, 0.8156, 0.6888], ["O", 0.5035, 0.7183, 0.4128], ["O", 0.4638, 0.9806, 0.6131], ["La", 0.4198, 0.6787, 0.2463], ["Ga", 0.5861, 0.3319, 0.347], ["O", 0.9132, 0.4695, 0.7906], ["O", 0.2681, 0.5403, 0.2575], ["O", 0.7411, 0.1975, 0.9967], ["O", 0.7759, 0.9102, 0.9343], ["O", 0.4768, 0.9263, 0.234], ["O", 0.7961, 0.0126, 0.6028], ["O", 0.9537, 0.0489, 0.0164], ["O", 0.9014, 0.905, 0.3772], ["O", 0.6217, 0.065, 0.7761], ["La", 0.5816, 0.237, 0.8643], ["O", 0.6308, 0.7414, 0.1795], ["Ga", 0.3351, 0.9008, 0.1582], ["Ga", 0.0152, 0.5648, 0.5028], ["O", 0.0646, 0.0708, 0.3147], ["Ga", 0.8951, 0.7715, 0.4455], ["O", 0.456, 0.5327, 0.0976], ["Ga", 0.0222, 0.0895, 0.8724], ["O", 0.8749, 0.5213, 0.5612], ["O", 0.5286, 0.5757, 0.6709], ["O", 0.3839, 0.2406, 0.9749], ["La", 0.077, 0.6246, 0.21], ["O", 0.9446, 0.2368, 0.2158], ["O", 0.736, 0.0109, 0.1573], ["La", 0.8544, 0.0945, 0.3284], ["O", 0.0564, 0.9413, 0.8344], ["O", 0.7814, 0.6868, 0.3621], ["O", 0.4627, 0.2884, 0.2425], ["O", 0.9344, 0.1546, 0.7578], ["La", 0.1064, 0.1506, 0.1381], ["O", 0.7419, 0.6429, 0.7353], ["O", 0.6558, 0.0518, 0.3796], ["Ga", 0.8975, 0.6108, 0.7123], ["O", 0.5845, 0.4613, 0.4289], ["O", 0.1295, 0.6865, 0.0261], ["La", 0.857, 0.327, 0.6691], ["O", 0.127, 0.1918, 0.9316], ["O", 0.299, 0.6028, 0.5119], ["O", 0.2492, 0.8667, 0.559], ["La", 0.325, 0.3828, 0.1174], ["O", 0.2411, 0.8155, 0.2503], ["O", 0.8998, 0.7555, 0.605], ["La", 0.2528, 0.2969, 0.8087], ["O", 0.7226, 0.527, 0.1345]]}, "run_times": ["r²SCAN and HSE06 on the channel's crystal in our DFT code (4 atoms): 11 s on 16 vCPUs (Intel Xeon).", "melt, quench and vibrations of the glass with PET-MAD, 6 runs (100 atoms): 925 to 2,149 s each on 4 vCPUs (AMD EPYC, Intel Xeon).", "r²SCAN relaxation of the glass in our DFT code, 6 runs (100 atoms): 144 to 600 s each on 16 vCPUs (AMD EPYC).", "levels of the glass in our DFT code, once with HSE06 and twice with dielectric-dependent PBE0, 6 runs (100 atoms): 343 to 1,923 s each on 16 vCPUs (AMD EPYC, Intel Xeon).", "melt and quench of the insulator on the channel with PET-MAD, 10 runs (282 atoms): 697 to 1,788 s each on 16 vCPUs (AMD EPYC, Intel Xeon).", "r²SCAN relaxation of the stack in our DFT code, 10 runs (372 atoms): 405 to 843 s each on 16 vCPUs (AMD EPYC, Intel Xeon)."]}